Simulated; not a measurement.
{"formula": "Al4GeO8", "space_group": "C2/m", "property": "point defect", "of": {"defect": "Al on Ge's site"}, "method": {"name": "r²SCAN supercell at one k-point, searched from several starting structures in PBEsol, relaxed in VASP, given its energies by single points in our DFT code, corrected for its size, and set against HSE06's band edges", "program": "VASP 6.6.1 for the supercells' structures, with our DFT code for their energies, our DFT code for the band edges and the permittivity, and pydefect 0.10.1 for the correction", "known_error": "This sort of defect wasn't checked systematically, but donors' levels deeper than 0.1 eV were 0.4 eV from measured ones on average, and anion vacancies' 0.6 eV, and localised holes were up to 0.8 eV too deep; formation energies were 0.5 eV off for Schottky and Frenkel pairs, nearly all in halides, and a like calculation of neutral oxygen vacancies was 0.8 eV off. All those tests but the oxygen vacancies' had VASP's energies for the supercells, and not our DFT code's. The cells weren't relaxed again in our DFT code, which would usually change the energies only slightly. A capture's relaxation and emission peak are more sensitive to that."}, "notes": ["Charges from +1 to −1 were calculated, in a supercell of 104 atoms whose images lie 10.8 Å apart. There, at one mean-value k-point, away from Γ, VASP relaxed nine defect structures with PBEsol, and then, with r²SCAN, the best at each charge that the defect held. A relaxation stops, often at its first step in the second functional, once it is predicted to gain under 4 meV more in the first or 8 meV in the second, and that gain is counted. One that runs out of steps may have up to 50 meV left. The size correction (after Kumagai and Oba) uses a static permittivity of 7.5 to 9.0 by axis.", "The remaining notes are on the crystal's structure and ground state.", "The gap in r²SCAN is typically 20 to 30% too narrow, by our tests."], "caution": "Some of these results are doubtful; see the notes after them.", "values": {"host_band_gap_eV": 5.95, "stable_charges": [0, -1], "further_charges_may_be_stable": true, "transition_levels": [{"charges": "0/-1", "above_valence_band_eV": 1.92, "below_conduction_band_eV": 4.02, "kind": "hole localised at the defect"}], "formation_energy_with_fermi_level_at_valence_band_top_eV": {"+1": null, "0": 1.08, "-1": 3.01}, "formation_energy_with_fermi_level_in_mid_gap_eV": 0.04, "growth_for_these_energies": {"favours_the_defect": "most", "chemical_potentials_from_elements_at_0_K_eV": {"Al": -6.62, "Ge": -3.35}, "in_equilibrium_with": ["the phases into which the crystal would decompose, in its place", "O₂ gas at 1000 K and 1 bar", "solid Al₂O₃ from the Materials Project", "solid Al₂GeO₅ (structure by analogy)"]}, "opposite_growth": {"chemical_potentials_from_elements_at_0_K_eV": {"Al": -4.11, "Ge": 0.0}, "in_equilibrium_with": ["the phases into which the crystal would decompose, in its place", "elemental Ge", "solid Al₂O₃ from the Materials Project", "solid Al₂GeO₅ (structure by analogy)"], "adds_to_formation_energy_eV": 0.84}, "unpaired_electrons": {"0": 1, "-1": 0}, "capture_of_a_carrier": {"charge_before": 0, "captures": "electron", "zero_phonon_line_eV": 4.02, "relaxation_energy_eV": 1.39, "mean_phonon_energy_meV": 78, "huang_rhys_factor": 17.8, "classical_barrier_to_nonradiative_capture_eV": 1.26, "emission_peak_if_radiative_eV": 2.64, "emission_width_at_300_K_eV": 0.81}}, "structure": {"cell": {"a": 11.731, "b": 2.911, "c": 9.144, "beta": 124.61}, "sites": [["Al", "4i", 0.2396, 0, 0.6357], ["Al", "4i", 0.4622, 0, 0.2856], ["Ge", "2a", 0, 0, 0], ["O", "4i", 0.1072, 0, 0.69], ["O", "4i", 0.1651, 0, 0.2205], ["O", "4i", 0.3557, 0, 0.5403], ["O", "4i", 0.4386, 0, 0.0773]], "relaxed_in": "r²SCAN", "starting_structure": "a calculated one, made by putting other elements into a structure from the Materials Project or the Crystallography Open Database and relaxing it with the learned potential PET-OMat"}, "ground_state": {"method": "r²SCAN", "program": "our DFT code", "energy_above_hull_meV_per_atom": 16, "magnetic_order": "none"}, "notes_on_the_results": {"notes": ["Aligned by the mean electrostatic potential, HSE06's valence-band top lies 0.92 eV below r²SCAN's, and its conduction-band bottom 0.23 eV above r²SCAN's, whose gap is 4.79 eV with the supercell's settings. Unless it is said below, a deep level stays put while those edges move, so its depth changes by that edge's shift.", "The formation energies and levels are from single points in our DFT code with r²SCAN, at the same k-point, on the structures that VASP relaxed: the perfect cell's and the defect's at charges of +1, 0 and −1, and also as the trapped hole distorts it. The elements' energies are our DFT code's too, as the chemical potentials are. The structures, the spins, the orbitals that decide which states count and the relaxation that follows a capture are VASP's. So are r²SCAN's own gap and band edges above, and the energy by which the perfect crystal traps a carrier, which therefore compares only roughly with the energies here.", "At the level (0/−1) the hole is localised on a single O (one with 3 Al neighbours). Its energy is taken from the orbital that it empties, in the distorted cell with that orbital filled, since r²SCAN would spread it out, and moves with the valence-band top from r²SCAN to HSE06. It isn't known whether the defect can turn positive, since no starting structure put a second hole into the first one's distortion.", "At a charge of −1, it has 6 O at 1.84 to 1.93 Å, where Ge had 6 O at 1.84 to 1.93 Å. At a charge of 0 the defect has the localised hole. 81% of its orbital is on one O. The O's 3 bonds to Al, of 1.81 to 1.84 Å, lengthen by 0.12 Å.", "At a charge of +1 it or the atoms near it can rearrange, but the best such structure that was found didn't come out stable: it has 6 O at 1.74 to 1.95 Å, where Ge had 6 O at 1.84 to 1.93 Å, and lies 0.3 Å off the site, and two O have formed a bond of 1.52 Å.", "These energies put the crystal 16 meV per atom above its competing phases of other formulas, which is within the functional's error, so it is taken as level with them, which narrows the chemical potentials' range or fixes them.", "At a charge of 0 the defect can capture an electron from the conduction-band bottom, which frees 4.02 eV. The atoms then move, by 1.4 amu^½ Å in mass-weighted distance, and give 1.39 eV to phonons, so the emission peaks at 2.64 eV. Of that relaxation, 0.40 eV is the correction for the cell's size, mostly for the ions' polarisation beyond it. The motion and its forces are only those within the cell. By the forces that set off that motion, the phonons' mean energy is 78 meV, and so the Huang–Rhys factor is 18. That makes the band 0.77 eV wide at half its height in the cold, and 0.81 eV at 300 K. The two states' parabolas cross 1.3 eV up, which is the classical barrier to capture without light. Any error in HSE06's gap passes into these energies. Stiff modes rule the phonons' mean energy, so the Huang–Rhys factor is a lower bound. The electron is taken from its band's edge, though by this method it first traps itself in this crystal, by perhaps 0.29 eV, which would lower the zero-phonon line by as much. In our tests in GaN, this method's emission peaks were 0.15 to 0.9 eV too low.", "By this method a hole also traps itself in the perfect crystal, by 0.87 eV, so no more than the rest of its depth binds it to the defect.", "O₂ is taken as no richer than at 1000 K and 1 bar, and all else is at 0 K. With the Fermi level less than 2.94 eV below the conduction-band bottom its energy is below zero, so it would form until it had pushed the Fermi level back.", "Only the nearest neighbours are listed, so longer bonds may be left out. HSE06 often makes so wide a gap too narrow, by a few tenths of an eV or, in the widest, by over 2 eV, so levels may lie further from one edge or both than is given, and one just inside the true gap may be missed. The edges' error also passes into the formation energies of charged states, and of those with a shallow or localised carrier.", "With two or more holes, this defect may have a lower structure than the search found, since two O atoms can then bond, and not every pair was tried. So the values that this is likeliest to change aren't given, and the others are for the structures that were found."]}, "run_times": {"this_property": ["Our DFT code, r²SCAN single point, 6 runs: from 5 s (13 atoms, 80 k-points) to 2.9 min (104 atoms, 1 k-point, spin-polarised) on 4 vCPUs (Intel Xeon), summing to 7.8 min.", "Our DFT code, HSE06 single point with band energies (13 atoms, 48 k-points, bands at 1 k-point): 23 s on 16 vCPUs (Intel Xeon).", "Our DFT code, r²SCAN single point with band energies (13 atoms, 144 k-points, bands at 4 k-points): 9 s on 4 vCPUs (Intel Xeon Platinum 8488C).", "Our DFT code, r²SCAN DFPT Γ-point phonons, permittivity and Born charges with their ground state (13 atoms, 80 k-points, further k-points of its own for the field's response): 13 s on 16 vCPUs (AMD EPYC).", "pydefect, finite-size charge corrections, 15 runs: 2 to 3 s each on 4 vCPUs, summing to 34 s.", "Our DFT code, r²SCAN single point with band energies (13 atoms, 144 k-points, bands at 18 k-points): 17 s on 4 vCPUs (Intel Xeon).", "Its runs, timed or not, include those on the perfect crystal, and any on an element, but not those behind its hull of competing phases."]}}